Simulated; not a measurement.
{"formula": "ZrPd5Ge", "space_group": "P4/mmm", "property": "optical response and colour of a metal", "method": {"name": "r²SCAN", "program": "dft", "known_error": "In our tests on 21 metals, its reflectance near 633 nm missed the measured one by 4 percentage points in the median, but by 19 to 28 in copper, TiN and AuAl₂, and in an earlier test by 38 in VN."}, "notes": ["The spectrum is that of independent particles, without local fields or spin–orbit coupling. The free electrons' damping isn't calculated, but taken as 0.1 eV. The transitions between bands are smeared by 0.1 eV, and their lifetimes, which would smooth peaks and dips, are left out.", "A reflectance is a flat surface's at normal incidence, and the colour is that of its mirror reflection in daylight. They and ε are means over polarisations. The film is free-standing and has that mean ε, and the sunlight is AM1.5G. The sphere is far smaller than the wavelength, and a value for a range is a mean over photon energy. The dip is the lowest clear local minimum from 390 to 750 nm, and its place is only rough.", "The lowest plasmon is taken as the first energy at which ε₁ rises through zero with an ε₂ under 2, or under 5 if that zero is sharp."], "values": {"unscreened_plasma_energy_of_free_electrons_eV": 2.87, "least_unscreened_plasma_energy_over_polarisations_eV": 2.74, "polarisation_of_plasmon_and_onset": "none, as they are those of the mean ε", "lowest_plasmon_eV": null, "interband_onset_eV": null, "reflectance_percent": {"450 nm": 58, "550 nm": 62, "633 nm": 58, "650 nm": 58}, "permittivity_at_633_nm": {"ε1": 11, "ε2": 34}, "dip_in_reflectance": {"wavelength_nm": 400, "reflectance_percent": 50}, "interband_ε2": {"0.5 eV": 9.0, "0.75 eV": 16, "1 eV": 21, "1.25 eV": 31, "1.5 eV": 35, "2 eV": 34, "3 eV": 15, "5 eV": 9.3}, "colour_CIELAB": {"L*": 82, "a*": -4, "b*": 2, "C*": 4}, "sunlight_absorbed_by_an_opaque_piece_percent": 43, "daylight_through_a_10_nm_film_percent": 13, "width_of_hyperbolic_range_eV": 0.0, "absorption_of_a_small_sphere_in_water_um2_per_um3": {"400 to 700 nm": 11, "700 to 1350 nm": 2.6}, "mean_interband_ε2_from_800_to_2500_nm": 23}, "structure": {"cell": {"a": 4.023, "c": 6.977}, "sites": [["Zr", "1a", 0, 0, 0], ["Pd", "1c", 0.5, 0.5, 0], ["Pd", "4i", 0, 0.5, 0.2834], ["Ge", "1d", 0.5, 0.5, 0.5]], "relaxed_in": "r²SCAN", "starting_structure": "a calculated one from the Alexandria database"}, "ground_state": {"method": "r²SCAN", "program": "dft", "energy_above_hull_meV_per_atom": 0, "magnetic_order": "none"}, "notes_on_the_results": {"notes": ["The free electrons' plasma energy is 2.87 eV (2.9 across c and 2.7 along c). The mean ε₁ first rises through zero at 0.43 eV, but with an ε₂ of 16 that is too damped to count as a plasmon. The mean ε has no plasmon up to 24 eV.", "Up to 8 eV, the mean ε₂ of the transitions between bands has a local peak of 36 at 1.6 eV. It is already over 1 at 0.3 eV, the lowest energy that is looked at, so no onset is given.", "At 633 nm, depending on the polarisation, it reflects 60% across c and 54% along c, a contrast of 7 points by the unrounded values.", "The absorption of a small sphere of it in water has no strong, clear peak between 0.5 and 5 eV, but rises to 56 μm² per μm³ by 5 eV. The sphere's plasmon needs ε₁ near −3.5 and a small ε₂.", "From 2.15 eV to 2.69 eV, ε₁ is negative for one polarisation and positive for another, and that is the widest of several such stretches. But to count as hyperbolic it has to be larger in size than ε₂ in both, and no such range is 0.05 eV wide. Within that stretch it comes nearest at 2.35 eV, where ε is −6.8 + 29i across c and 9.3 + 38i along c."]}, "run_times": {"this_property": ["r²SCAN single point with independent-particle optics (7 atoms, 512 k-points, 65 empty bands): 21 min on 4 vCPUs (AMD EPYC)."]}}